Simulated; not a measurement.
{"formula": "GaAlSe3", "space_group": "Cmc2_1", "property": "Bader charges", "method": {"name": "r²SCAN+rVV10, with Bader's analysis of the density", "program": "our DFT code", "known_error": "In our tests on over 100 crystals, our DFT code's and VASP's mean charges of an element differed by 0.01 e in the median, and by about 0.3 e at most, in perchlorates, where our DFT code's match a calculation with all the electrons."}, "notes": ["Sites are numbered by element in the order of the structure's list, and are given only where an element's atoms differ by 0.05 e or more.", "A Bader charge is not an oxidation state: in a salt it's usually smaller, and in an alloy it also counts how the atoms share the space.", "Our own script averages the atoms' charges, and gives any maximum of the density on a bond between two like atoms of a non-metal or metalloid to those atoms.", "The remaining notes are on the crystal's structure and ground state.", "The gap in r²SCAN+rVV10 is typically 20 to 30% too narrow, by our tests."], "values": {"mean_charges_e": {"Ga": 1.07, "Al": 2.21, "Se": -1.1}, "charges_of_unlike_sites_e": {"Se1": -1.13, "Se2": -1.26, "Se3": -0.89}, "mean_basin_volumes_Å3": {"Ga": 14.2, "Al": 5.8, "Se": 31.5}}, "structure": {"cell": {"a": 3.782, "b": 19.548, "c": 6.189}, "sites": [["Ga", "4a", 0, 0.1206, 0], ["Al", "4a", 0, 0.3308, 0.0625], ["Se", "4a", 0, 0.1083, 0.3783], ["Se", "4a", 0, 0.2276, 0.7962], ["Se", "4a", 0, 0.4335, 0.3305]], "relaxed_in": "r²SCAN+rVV10", "starting_structure": "a calculated one from the Alexandria database"}, "ground_state": {"method": "r²SCAN+rVV10", "program": "our DFT code", "energy_above_hull_meV_per_atom": 15, "magnetic_order": "none"}, "run_times": {"this_property": ["Our DFT code, r²SCAN+rVV10 single point with Bader charges (10 atoms, 200 k-points): 37 s on 4 vCPUs (AMD EPYC)."]}}